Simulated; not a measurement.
{"formula": "Rb2PdF6", "space_group": "P6_3mc", "property": "band gap under pressure", "method": {"name": "r²SCAN, from cells of slightly less and more volume with the shape and atoms relaxed, at 0 K", "program": "dft", "known_error": "In our tests of r²SCAN on nine mostly stiff crystals without moments, the gap's dE/d ln V was on average 1.0 eV from the measured one and its dE/dP 7 meV per GPa, though a soft crystal's error per GPa can be many times that."}, "notes": ["The remaining notes are on the crystal's structure and ground state.", "In our tests on compounds of Rh, Ir, Pd, Pt or Au with oxygen or a halogen, the gap in r²SCAN was typically 30 to 50% narrower than HSE06's, which may itself be too wide."], "caution": "Some of these results are doubtful; see the notes after them.", "values": {"gap_slope_with_pressure_meV_per_GPa": -2.6, "gap_slope_with_log_volume_eV": 0.06, "least_direct_gap_slope_with_log_volume_eV": 0.02, "hydrostatic_bulk_modulus_GPa": 24.7}, "structure": {"cell": {"a": 5.972, "c": 9.681}, "sites": [["Rb", "2a", 0, 0, 0], ["Rb", "2b", "1/3", "2/3", 0.2291], ["Pd", "2b", "1/3", "2/3", 0.8476], ["F", "6c", 0.178, 0.822, 0.7385], ["F", "6c", 0.484, 0.516, 0.9626]], "relaxed_in": "r²SCAN", "starting_structure": "a calculated one from the Materials Cloud three-dimensional crystals database, as copied in the data set Massive Atomic Diversity"}, "ground_state": {"method": "r²SCAN", "program": "dft", "energy_above_hull_meV_per_atom": 0, "band_gap_eV": 2.87, "magnetic_order": "none"}, "notes_on_the_results": {"notes": ["With 2% less and more volume (steps of 0.02 in ln V), and the shape and atoms relaxed, the pressure changes by +0.52 and −0.46 GPa, which is a bulk modulus of 24.7 GPa. Each 1% of volume changes a by 0.29% and c by 0.41%.", "The r²SCAN gap changes by −1 meV when squeezed and by +1 meV when stretched, so dE/d ln V is 0.06 eV and dE/dP is −2.6 meV per GPa.", "The least direct gap changes by 0 meV when squeezed and by 0 meV when stretched, so its dE/d ln V is 0.02 eV and its dE/dP is −0.8 meV per GPa.", "A slope of under 1 eV in the volume is within the method's error, so even its sign is unsure."]}, "run_times": {"this_property": ["r²SCAN relaxation in a fixed cell, 3 runs (18 atoms, 196 k-points): from 28 s (2 steps) to 59 s (4 steps) on 4 vCPUs, summing to 2.1 min.", "r²SCAN relaxation in a fixed cell, 2 runs (18 atoms, 196 k-points): 11 s (1 step) and 14 s (3 steps) on 16 vCPUs (AMD EPYC).", "r²SCAN single point with band energies, 3 runs (18 atoms, 48 k-points, bands at 35 k-points): 26 to 28 s each on 4 vCPUs (AMD EPYC), summing to 81 s.", "Together these used 21 vCPU-minutes."]}}